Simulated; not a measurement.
{"formula": "Zr4C2SbTe", "space_group": "P-6m2", "property": "electric field gradients and quadrupole couplings", "method": {"name": "r²SCAN", "program": "dft", "known_error": "In our tests on 74 crystals, 83 quadrupole couplings of various elements lay typically 10% from the measured ones, and within 25% four times in five, though small ones can be far off."}, "notes": ["The gradients are for atoms at rest. Vzz is the tensor's principal value of largest size. A coupling is the size of eQVzz/h, for the isotope's tabulated quadrupole moment Q (Stone, IAEA, INDC(NDS)-0833, 2021). A site's number counts its element's sites in the structure's order.", "Spin–orbit coupling is left out, which can move the gradients at and beside Sb and Te. In our tests it moved some heavy elements' by next to nothing, and Bi's in Bi₂Se₃ by over half.", "At Zr1, Zr2, C and Te, a coarser mesh of k-points may change the gradient by up to a quarter, or by 0.04 × 10²¹ V/m² where it is small."], "values": {"sites": {"Zr1": {"Vzz_1e21_V_per_m2": 2.9, "asymmetry": 0.0, "isotope": "91Zr", "quadrupole_coupling_size_MHz": 12.3, "highest_NQR_line_MHz": 3.7}, "Zr2": {"Vzz_1e21_V_per_m2": 2.26, "asymmetry": 0.0, "isotope": "91Zr", "quadrupole_coupling_size_MHz": 9.61, "highest_NQR_line_MHz": 2.88}, "C": {"Vzz_1e21_V_per_m2": 0.17, "asymmetry": 0.0}, "Sb": {"Vzz_1e21_V_per_m2": -18.0, "asymmetry": 0.0, "Vzz_axis": "along c", "isotope": "121Sb", "quadrupole_coupling_size_MHz": 237, "highest_NQR_line_MHz": 71.0}, "Te": {"Vzz_1e21_V_per_m2": 10.7, "asymmetry": 0.0}}}, "structure": {"cell": {"a": 3.517, "c": 13.554}, "sites": [["Zr", "2g", 0, 0, 0.341], ["Zr", "2h", "1/3", "2/3", 0.164], ["C", "2i", "2/3", "1/3", 0.2525], ["Sb", "1a", 0, 0, 0], ["Te", "1d", "1/3", "2/3", 0.5]], "relaxed_in": "r²SCAN", "starting_structure": "a calculated one from the Open Quantum Materials Database"}, "ground_state": {"method": "r²SCAN", "program": "dft", "energy_above_hull_meV_per_atom": 12, "magnetic_order": "none"}, "notes_on_the_results": {"notes": ["By Löwdin's projections, Sb's p orbital along the axis of Vzz holds 1.34 electrons, and the two across it 1.16 each on average. These counts move charge from anions to cations, so they compare only between sites with like neighbours, and to about 0.03 electron. In our tests an imbalance of under 0.2 electron followed the gradient poorly."]}, "run_times": {"this_property": ["r²SCAN single point with electric field gradients (8 atoms, 3,174 k-points): 15 s on 16 vCPUs (AMD EPYC).", "r²SCAN single point with electric field gradients (8 atoms, 1,620 k-points): 33 s on 4 vCPUs (AMD EPYC).", "r²SCAN single point (8 atoms, 784 k-points): 30 s on 4 vCPUs (AMD EPYC).", "Together these used 8.2 vCPU-minutes."]}}